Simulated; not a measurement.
{"formula": "Na4PoSe", "space_group": "P4/mmm", "property": "effective masses", "method": {"name": "r²SCAN+rVV10 without spin–orbit coupling or phonons, as the bare bands' conductivity masses, averaged over each edge's carriers at 300 K", "program": "The DFT code and BoltzTraP2 26.3.1", "known_error": "Without spin–orbit coupling, masses in compounds of Tl, Pb, Bi, Po or At can be far off, and in our tests on two lead chalcogenides were about four times the measured ones or more."}, "notes": ["A carrier's mass is the harmonic mean over directions.", "The distance to the next band is the least at one k-point, among the states within 0.1 eV of the edge.", "Spin–orbit coupling on its heavy atoms can change the masses markedly.", "The remaining notes are on the crystal's structure and ground state.", "Nearly all the compounds of Po from which the hull is built are copies of like elements' compounds, so a missing competing phase is likelier than usual.", "Without spin–orbit coupling, the gap in r²SCAN+rVV10 of a compound of Pb, Bi or Po can be far wider than the real one, as it is in PbTe and Bi₂Te₃.", "With spin–orbit coupling a gap in r²SCAN+rVV10 is usually too narrow, so it needn't be nearer the real one than the gap without."], "caution": "Some of these results are doubtful; see the notes after them.", "values": {"electron_mass_mₑ": 0.22, "electron_masses_by_direction_mₑ": {"in the ab plane": 0.23, "along c": 0.21}, "electron_density_of_states_mass_mₑ": 0.22, "effective_density_of_conduction_states_at_300_K_per_cm3": 2.6e+18, "conduction_bottom_at": "Γ", "distance_to_the_next_conduction_band_eV": 1.28, "hole_mass_mₑ": 1.1, "hole_masses_by_direction_mₑ": {"in the ab plane": 0.76, "along c": 32}, "hole_density_of_states_mass_mₑ": 6.5, "effective_density_of_valence_states_at_300_K_per_cm3": 4.1e+20, "valence_top_at": "R", "distance_to_the_next_valence_band_eV": 0.0}, "structure": {"cell": {"a": 4.989, "c": 7.15}, "sites": [["Na", "4i", 0, 0.5, 0.2676], ["Po", "1a", 0, 0, 0], ["Se", "1d", 0.5, 0.5, 0.5]], "relaxed_in": "r²SCAN+rVV10", "starting_structure": "a guess, made by putting other elements into another crystal's structure, with its cell estimated from like compounds, by learned potentials and a fit to DFT's volumes"}, "ground_state": {"method": "r²SCAN+rVV10", "program": "dft", "energy_above_hull_meV_per_atom": 20, "magnetic_order": "none"}, "notes_on_the_results": {"notes": ["With spin–orbit coupling the valence top is at Γ, so the holes' masses may differ from these."]}, "run_times": {"this_property": ["r²SCAN+rVV10 single point with band energies (6 atoms, 64 k-points, bands at 40 k-points): 11 s on 4 vCPUs (Intel Xeon).", "r²SCAN+rVV10 single point with band energies, 5 runs (6 atoms, 64 k-points): from 7 s (bands at 158 k-points) to 17 s (bands at 320 k-points) on 16 vCPUs (Intel Xeon), summing to 61 s.", "BoltzTraP2, band interpolation and Boltzmann transport (6 atoms, 4 bands, 671 irreducible k-points): 18 s on 4 vCPUs (Intel Xeon).", "Together these used 18 vCPU-minutes."]}}